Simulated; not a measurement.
{"property": "XPS core-level shifts at a defect", "host": "SiGe, ordered as zinc blende (the real alloy is random)", "formula": "SiGe", "space_group": "F-43m", "defect": "B on a site of Ge next to a vacancy of Si", "symbol": "B_Ge–v_Si(+1)", "charge": 1, "series": ["Core-level shifts of the host's atoms around a guest on a site of Ge next to a vacancy of Si in SiGe, ordered as zinc blende (the real alloy is random)"], "method": "Every value is calculated by DFT, and not measured, in the plane-wave PAW program VASP 6.6.1. The cell has 216 sites, on a lattice from r²SCAN in our DFT code, with one mean-value k-point, a cutoff of 410 eV, a finer grid for the density than usual and the PAW files B_GW, Ge_GW and Si_GW. The Ge that gets a hole has Ge_d_GW instead, whose d shell is in the valence, both with the hole and without, but not in the relaxation or the table of atoms. The start is the lowest state of this charge in an earlier search of many sites, shapes and spins, in r²SCAN and HSE06. Its relaxation is in the meta-GGA r²SCAN, as a closed shell. That state's bonds, charges and core levels are used to choose at most three atoms, within 5.5 Å of the defect. On that structure, r²SCAN, the screened hybrid HSE06 and the GGA PBEsol give each one's binding energy as the difference of two total energies (ΔSCF), without and with a whole core hole. Its electron leaves the cell, the valence electrons relax, and the atoms and the other core electrons are held. The hole has no spin, and there is no spin–orbit coupling. Such an energy holds a constant of the PAW file, so only its shift is given, from a reference in the same supercell. Our own code aligns each cell with the perfect one by its far atoms' core levels, and takes out the potential of a charged defect's images, as Kumagai and Oba's point charges (Phys. Rev. B 89, 195205) in the crystal's calculated static permittivity. Bader charges are from critic2, with the smooth valence density summed in the whole density's basins, so they can differ from all-electron ones. The warm-ups start from neutral atoms' density, which in a charged cell draws a harmless warning from VASP's mixer (BRMIX).", "definitions": "A positive shift is to a higher binding energy. It's that between two peaks of one sample, with one Fermi level, in the limit of few defects. A defect that moves the Fermi level also moves all the peaks together, which isn't counted. A charged defect's own potential is counted, with no screening by free carriers or by a nearby defect of the other sign. The initial-state part is from the Kohn–Sham core level in the ground state, and the screening part is the rest, which is negative where the electrons screen the hole better than at the reference. The final state is the one that an SCF with a closed shell reached, and there are no satellites, widths or intensities. Few atoms lie beside a dilute defect, so a shift doesn't show that its peak could be seen. A small v is a vacancy.", "lab_check": "This method missed its lab check, whose mark was a mean miss of 25%. On 36 shifts of a host's atom with one or two known bonds changed, r²SCAN's mean miss was 0.63 eV, or 56% of the measured shifts' mean size (59% in HSE06 and 52% in PBEsol). Of the 34 that were measured at 0.3 eV or more, it gave 33 the right sign and 1 almost no shift, but it gave the smaller shift of Si–H in silicon the wrong sign. All are lines of O, C, Si, Ge or As, so no metal's line was checked, and none was measured at a lone defect in a bulk crystal. They are of the same bond at a surface, at an interface or in a film, where its strain, screening and charge differ. Our shift was too large in 13 of the 14 where our defect was charged (mostly O–H), and too small in 15 of the 22 where it was neutral. On 6 shifts between two forms of a guest, mostly in heavily doped or implanted samples, r²SCAN's mean miss was 2.55 eV (89%), with every sign right. Most of that miss is from two shifts in SiO₂ between forms of opposite charge, which it made about 2.5 times too large.", "known_error": "In our tests in r²SCAN, a cell about twice as large moved 35 shifts at 16 charged defects by a mean 0.02 eV (1.5% of their mean size) and at most 0.08, and 12 shifts at 6 neutral ones by a mean 0.04 eV (6%) and at most 0.15, at a deep defect in silicon. A cutoff of 600 eV with harder PAW files for the light elements moved 20 shifts by a mean 0.01 eV (0.7%). Like atoms' core levels in the perfect cells differ by up to 0.04 eV, and mostly by under 0.01, so a shift of under 0.1 eV means little. Searching 61 defects again, with three times the random moves, found a lower state at 7 of their 183 stable charges (4%).", "notes": ["With one k-point, atoms that should be alike beside a deep defect in silicon can differ in their places and shifts, and the most shifted of them is the one given. This host's narrow gap probably gives it the same error.", "In our test on one pair of gas molecules, the frozen core of this PAW file for B made the B 1s shift 7% larger than all-electron ΔSCF's in PySCF.", "In our tests on a few gas molecules, the frozen core of this PAW file for Si made Si 2p shifts about 10% larger than all-electron ΔSCF's in PySCF with bonds to F or Cl, and about 20% with bonds to O."], "lines": [{"line": "B 1s", "atom": "B1", "which": "the defect's own B", "neighbours_in_r²SCAN": "3 Si at 2.03 Å", "Bader_charge_in_r²SCAN_e": -1.49, "against": "the line of B_Ge(-1) in the same crystal", "no_value": {"r²SCAN": "With the core hole, the far atoms feel about half of the usual charge or less, by a rough test of ours. So unless a filled defect level is only polarised, the valence band may have given the defect much of an electron, leaving a hole spread over the cell, whose energy this cell can't give."}}, {"line": "Si 2p", "atom": "Si2", "which": "the Si whose bonds the defect changes most, or one of several such, which is on or near a site of its own, 2.0 Å from the nearest part of the defect", "neighbours_in_r²SCAN": "1 B at 2.03 Å and 3 Ge at 2.43 to 2.44 Å", "Bader_charge_in_r²SCAN_e": 0.76, "against": "the line of Si in the perfect crystal", "note": "With the hole the lowest empty level lies only 0.15 eV in PBEsol above the highest filled one, at this k-point. So some charge may have fallen towards that hole, or another final state may lie close by, and this shift is less sure.", "shift_eV": {"r²SCAN": 0.13, "HSE06": 0.16, "PBEsol": 0.1}, "agreement_between_methods": "The three methods don't settle the sign, as at least one is within 0.1 eV of zero. They span 0.06 eV, or 46% of their mean size.", "parts_in_r²SCAN_eV": {"initial_state": 0.08, "screening": 0.05}, "alignment_and_images_included_in_r²SCAN_eV": 0.08, "reference_sites_in_r²SCAN": [{"neighbours": "4 Ge at 2.40 Å", "Bader_charge_e": 0.35}]}, {"line": "Ge 2p", "atom": "Ge7", "which": "the Ge whose bonds the defect changes most, or one of several such, which is on or near a site of its own, 2.3 Å from the nearest part of the defect", "neighbours_in_r²SCAN": "3 Si at 2.39 to 2.42 Å", "Bader_charge_in_r²SCAN_e": -0.28, "against": "the line of Ge in the perfect crystal", "no_value": {"r²SCAN": "With the core hole, holes spilt into the valence band."}}], "structure_in_r²SCAN": {"shape": "One B lies 0.56 Å from a 4-fold site of Ge, with 3 Si at 2.03 Å. A 4-fold site of Si is empty, 2.96 Å from the B.", "largest_force_eV_per_Å": 0.02, "triplet_above_the_closed_shell_at_this_structure_and_k_point_eV": 0.23, "references": {"B_Ge(-1)": "One B lies on a 4-fold site of Ge, with 4 Si at 2.08 to 2.09 Å."}, "primitive_cell_Å": ["2.7734 -2.7734 0.0000", "-2.7734 0.0000 -2.7734", "2.7734 2.7734 0.0000"], "supercell_matrix": [[3, 6, 3], [3, 0, 3], [3, 0, -3]], "nearest_image_Å": 16.6}, "run_times": ["r²SCAN relaxation in VASP, with core levels and a triplet's single point, 2 runs (215 to 216 atoms): 1,499 to 2,743 s each on 16 vCPUs (AMD EPYC).", "r²SCAN relaxation of the perfect cell in VASP, with core levels (216 atoms): 697 s on 16 vCPUs (AMD EPYC).", "r²SCAN single point in VASP, and its Bader charges in critic2, 3 runs (215 to 216 atoms): 635 to 859 s each on 16 vCPUs (AMD EPYC).", "r²SCAN single points without a core hole and with each, in VASP, from a semilocal warm-up, 5 runs (215 to 216 atoms): 908 to 2,195 s each on 16 vCPUs (AMD EPYC, Intel Xeon).", "HSE06 single point without a core hole, in VASP, from a semilocal warm-up, 2 runs (215 to 216 atoms): 1,866 to 2,129 s each on 16 vCPUs (AMD EPYC, Intel Xeon).", "HSE06 single point with a core hole, in VASP, from a semilocal warm-up, 2 runs (215 to 216 atoms): 1,674 to 1,909 s each on 16 vCPUs (AMD EPYC).", "PBEsol single points without a core hole and with each, in VASP, from a semilocal warm-up, 2 runs (215 to 216 atoms): 514 to 1,146 s each on 16 vCPUs (AMD EPYC).", "PBEsol single point without a core hole, in VASP, from a semilocal warm-up (216 atoms): 227 s on 16 vCPUs (Intel Xeon)."]}